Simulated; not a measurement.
{"formula": "MnN2Se2", "space_group": "C2/m", "property": "Raman spectrum", "method": {"name": "harmonic modes at Γ, from force constants by displacements in r²SCAN+rVV10", "program": "The DFT code, with our own scripts for the modes and their symmetries", "known_error": "In our tests on 8 metals, half of 23 measured Raman lines were met within 2.1%, but three were 13 to 15% off."}, "notes": ["Only a few kinds of bond are examined in naming a mode's motion, so it may also stretch others.", "The lines' areas aren't calculated.", "Scattering by magnons is left out.", "The k-points can move a metal's low modes far: in our tests a denser mesh raised one by half in one metal, and made a large imaginary one real in another.", "The remaining notes are on the crystal's structure and ground state.", "r²SCAN+rVV10 can give a metal moments that are too large, or that the real one lacks, and can choose the wrong order."], "caution": "Some of these results are doubtful; see the notes after them.", "structure": {"cell": {"a": 6.145, "b": 3.536, "c": 9.747, "beta": 83.57}, "sites": [["Mn", "2a", 0, 0, 0], ["N", "4i", 0.0469, 0, 0.5445], ["Se", "4i", 0.3585, 0, 0.8559]], "relaxed_in": "r²SCAN+rVV10", "starting_structure": "a calculated one from the Alexandria database"}, "values": {"lines_allowed_by_symmetry": 6, "strongest_line_cm-1": null, "strongest_line_percent_of_area": null, "strongest_line_efficiency_1e-9_per_cm_per_sr": null, "total_efficiency_1e-9_per_cm_per_sr": null, "lines": [{"frequency_cm-1": 78, "symmetry": "Bg", "kinetic_energy_and_motion": "N 100%; turns N₂ groups"}, {"frequency_cm-1": 124, "symmetry": "Ag", "kinetic_energy_and_motion": "N 99%; turns N₂ groups"}, {"frequency_cm-1": 149, "symmetry": "Ag", "kinetic_energy_and_motion": "Se 100%"}, {"frequency_cm-1": 149, "symmetry": "Bg", "kinetic_energy_and_motion": "Se 100%"}, {"frequency_cm-1": 183, "symmetry": "Ag", "kinetic_energy_and_motion": "Se 99%"}, {"frequency_cm-1": 2398, "symmetry": "Ag", "kinetic_energy_and_motion": "N 100%; stretches N–N"}], "optical_modes_by_where_symmetry_allows_them": {"Raman": "4Ag + 2Bg", "infrared": "2Au + 4Bu"}}, "ground_state": {"method": "r²SCAN+rVV10", "program": "dft", "energy_above_hull_meV_per_atom": 20, "magnetic_order": "ferromagnetic", "kind_of_order_is_decided_in_this_method": false}, "notes_on_the_results": {"notes": ["In r²SCAN+rVV10 the crystal has no gap, so any laser would be in resonance.", "In its harmonic spectrum, by frozen waves, a mode at Γ or on the zone's boundary is too soft, beside the calculation's noise, to be sure of its frequency or that it's real.", "The remaining notes are on the crystal's structure and ground state.", "The crystal's relaxation moved far from the starting structure.", "The magnetic order is undecided, since the lowest states are too close to rank with confidence.", "The ground state's bands, in r²SCAN+rVV10, touch or overlap only slightly, and that functional can close a real gap."]}, "run_times": {"this_property": ["r²SCAN+rVV10 finite-difference Γ-point phonons with their ground state (5 atoms, 784 k-points, spin-polarised): 6.0 min on 16 vCPUs (Intel Xeon)."]}}